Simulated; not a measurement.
{"property": "hyperfine couplings of a paramagnetic defect, as ESR and ENDOR would see them", "host": "Hf₀.₅Zr₀.₅O₂ in hafnia's polar orthorhombic form, with Hf and Zr in alternate (001) planes", "formula": "HfZrO4", "defect": "Si on a site of Hf next to Si on a site of Hf", "symbol": "Si_Hf–Si_Hf", "charge": 1, "spin_S": "1/2", "method": "Every coupling is calculated by DFT, and not measured, in the plane-wave PAW program VASP 6.6.1 (a patched build), with the tensors as in Szász, Hornos, Marsman and Gali (Phys. Rev. B 88, 075202). Each is under its method's name: the screened hybrid HSE06; DD-PBE0, an unscreened hybrid with a share of 1/ε∞ = 0.205 of exact exchange (with ε∞ from r²SCAN in our DFT code); the meta-GGA r²SCAN; or the GGA PBEsol. With less exact exchange a trapped carrier tends to spread further. The cell has 144 sites, on r²SCAN's lattice from our DFT code, with the Γ point alone, a cutoff of 400 eV and the PAW files Hf_sv, O, Si_GW and Zr_sv_GW. The starting structure and the spin came from an earlier search over sites, shapes and spins, in r²SCAN and HSE06 in our DFT code. HSE06 relaxed it at that spin, aiming at forces under 0.05 eV/Å. Each method was then made self-consistent at that one structure and spin, from HSE06's orbitals. The contact term includes VASP's perturbative term for the core's polarisation at O, which VASP finds with a GGA's potential in every method. It leaves out the frozen core's polarisation at Si and Zr. The calculation is scalar-relativistic, with no spin–orbit coupling, and so has no g shift and no orbital term. It has no vibrations either. Nuclear spins, moments and abundances are from EasySpin's table, after Stone (IAEA INDC(NDS)-0658 and 0650).", "lab_check": "For nuclei other than transition-metal guests' own, the method passed its check against 73 measured couplings of 45 centres: HSE06's median error in a coupling's size was 7%, with 65 within 30%. DD-PBE0's was 7%, r²SCAN's 10% and PBEsol's 19%. HSE06's median error in 16 measured quadrupole couplings' sizes was 8%, and 58 of 71 centres had the point group of their source's model. Signs weren't checked, and many of the measured values were read from abstracts or from others' tables. Another 8 measured centres have no finished calculation.", "known_error": "In tests in HSE06 on a few centres, the largest coupling of the atom with the most spin changed by up to 7% in a cell twice as large (5 centres, in SiC, AlN, Si₃N₄ and HfO₂), by up to 3% with a higher cutoff and finer grids (9 centres), and by under 1% when relaxed further (10). In the first two of those tests, weaker couplings changed by up to 11% and 6%. All of those were at the Γ point. For five more centres in smaller cells of InGaZnO₄, In₂O₃ and ZnO, three of them at a mean-value point, the higher cutoff and finer grids changed none by over 4%. In narrower gaps the spin reaches further, and the errors are larger: for Se⁺ in Si, in PBEsol, 512 sites on a mesh changed the nearest Si's coupling by about 20%, and a weaker one by over a factor of two. Each PAW file was tested on a few small radicals or free ions, against all-electron X2C in PySCF in the same functional, with the coupling's operator by our own code. Each isotope below has VASP's error in a for the worst test with s-like spin, and for the worst with pure p or d spin, whose a comes from polarisation alone, where there was such a test. Those errors are percentages of the all-electron HSE06 value, and a positive one lies on the side away from zero. With p or d spin, much of r²SCAN's and PBEsol's difference from HSE06 in a is this error in the core's treatment, so b and the atoms' spins compare the functionals more fairly. The field gradients weren't tested in that way. Quadrupole couplings of B, Zn, Ga, Ge and In may be somewhat off. Searching 61 defects again, with three times the random moves, found a lower state at 7 of their 183 stable charges (4%).", "definitions": "Couplings are for H = S·A·I, with the state's whole spin S, and include the sign of the isotope's magnetic moment. The isotropic part a is the contact term. The axial part b is half of the dipolar principal value of largest size, so an axial tensor has a + 2b along its axis and a − b across it. At g = 2, 28.0 MHz splits a line by 1 mT. Vzz is the electric field gradient's principal value of largest size, and η is |Vxx − Vyy|/|Vzz|. In the methods other than HSE06, b and Vzz are from the principal values whose axes lie nearest to HSE06's. An atom's spin is the net spin, in electrons, of all the space that is nearer to it than to any other atom, so a vacancy's is shared among its neighbours. The parts by angular momentum are those within its PAW sphere, which misses much of a diffuse orbital and can take in some of a neighbour's. Places are in Å from the defect's middle. They and the axes are in the Cartesian frame of the primitive cell below. A small v is a vacancy.", "notes": ["The search met a lower state, at this charge or another, in which the host had rearranged further or another defect had formed. That state wasn't taken as a start.", "A small a of Zr is rough, and wasn't used in finding the point group. The couplings were calculated with VASP's fine grid doubled. "], "structure_in_HSE06": {"in_words": "One Si lies 0.39 Å from a 7-fold site of Hf, with 5 O at 1.68 to 1.81 Å. One Si lies 0.66 Å from a 7-fold site of Hf, with 4 O at 1.64 to 1.67 Å. Those two atoms are 4.07 Å apart. Of the host's other atoms, these have drawn apart: Hf–O from 2.25 to 2.95 Å.", "atoms_as_element_x_y_z_spin": ["Si 1.24 1.61 0.07 -0.01", "Si -1.24 -1.61 -0.07 0.00", "O -2.40 -2.64 -0.59 0.00", "O -1.04 -0.27 -1.00 0.05", "O -1.00 -1.84 1.56 0.01", "O 0.18 -2.28 -0.66 0.00", "O 0.21 2.75 -0.61 0.00", "O 1.62 0.34 -1.06 0.00", "O 1.55 2.21 1.69 0.24", "O 2.72 2.34 -0.54 0.00", "O 0.10 0.66 1.10 0.72", "O 2.49 -0.19 1.45 0.00", "O -3.05 0.01 1.39 0.00"]}, "spin_on_all_atoms_by_element": {"HSE06": {"Hf": 0.0, "O": 1.03, "Si": -0.02, "Zr": -0.01}, "DD-PBE0": {"Hf": 0.0, "O": 1.03, "Si": -0.02, "Zr": -0.01}, "r²SCAN": {"Hf": 0.0, "O": 1.03, "Si": -0.02, "Zr": -0.01}, "PBEsol": {"Hf": 0.0, "O": 1.02, "Si": -0.01, "Zr": -0.01}}, "isotopes": {"²⁹Si": {"I": "1/2", "γ/2π_MHz/T": -8.465, "natural_abundance_percent": 4.6832, "tests_on_radicals": {"with s-like spin": {"all_electron_a_in_HSE06_MHz": -416, "VASP's_error_percent": {"HSE06": 1, "r²SCAN": -5, "PBEsol": 2}}, "with pure p spin": {"all_electron_a_in_HSE06_MHz": -145, "VASP's_error_percent": {"HSE06": 3, "r²SCAN": -15, "PBEsol": 8}}, "VASP's_error_in_b_in_HSE06_percent": -1}}, "¹⁷O": {"I": "5/2", "γ/2π_MHz/T": -5.774, "Q_barn": -0.0256, "natural_abundance_percent": 0.038, "tests_on_radicals": {"with s-like spin": {"all_electron_a_in_HSE06_MHz": -275, "VASP's_error_percent": {"HSE06": 3, "r²SCAN": 15, "PBEsol": 6}}, "with pure p spin": {"all_electron_a_in_HSE06_MHz": -58.8, "VASP's_error_percent": {"HSE06": 5, "r²SCAN": 69, "PBEsol": 19}}, "VASP's_error_in_b_in_HSE06_percent": 2}}, "⁹¹Zr": {"I": "5/2", "γ/2π_MHz/T": -3.975, "Q_barn": -0.176, "natural_abundance_percent": 11.22, "tests_on_radicals": {"with pure d spin": {"all_electron_a_in_HSE06_MHz": 241, "VASP's_error_percent": {"HSE06": 16, "r²SCAN": 58}}, "with s-like spin": {"all_electron_a_in_HSE06_MHz": -255, "VASP's_error_percent": {"HSE06": -12, "r²SCAN": -9, "PBEsol": -10}}, "VASP's_error_in_b_in_HSE06_percent": 0}}}, "about_the_shells": "No symmetry was imposed on the runs. The approximate point group has those of the crystal's operations that keep the nearby atoms within 0.07 Å (0.2 Å in a flexible network, if its bonds match), and the main spins and their couplings within 15%, in HSE06 or on a mesh if one was run. Spins and tensors are averaged over it, since the supercell and its k-point often have less symmetry than the defect. Where they split like nuclei by more than that, the group found is too low. A shell is the nuclei of one element that lie about as far from the defect's middle and whose principal values match within about 5% of the largest, by symmetry or by chance. Its values are their mean, and its place, neighbours and axis are those of one of them. Only the defect's own atoms, those with the most spin and the most strongly coupled are given, and none that lies nearly as close to the defect's image in the next cell. The values are for one frozen structure, whose spin can be gathered on fewer atoms than ESR finds. A real centre that hops or tunnels between like distortions shows their average, and one on another of the host's sites may differ.", "approximate_point_group": "C1", "shells": [{"nucleus": "²⁹Si", "count": 1, "role": "the defect's own", "place_Å": "1.24 1.61 0.07", "from_the_nearest_atom_with_the_most_spin_Å": 1.81, "neighbours": "5 O at 1.68 to 1.81 Å", "spin_on_each_atom": {"HSE06": -0.014, "DD-PBE0": -0.013, "r²SCAN": -0.014, "PBEsol": -0.01}, "spin_in_its_sphere_in_HSE06": {"s": -0.004, "p": -0.008, "d": -0.003}, "isotropic_a_MHz": {"HSE06": 32.4, "DD-PBE0": 31.2, "r²SCAN": 30.1, "PBEsol": 26.4}, "axial_b_MHz": {"HSE06": -0.47, "DD-PBE0": -0.46, "r²SCAN": -0.34, "PBEsol": -0.38}, "principal_values_in_HSE06_MHz": [33.3, 32.4, 31.4]}, {"nucleus": "²⁹Si", "count": 1, "role": "the defect's own", "place_Å": "-1.24 -1.61 -0.07", "from_the_nearest_atom_with_the_most_spin_Å": 2.88, "neighbours": "4 O at 1.64 to 1.67 Å", "spin_on_each_atom": {"HSE06": -0.003, "DD-PBE0": -0.003, "r²SCAN": -0.003, "PBEsol": -0.002}, "spin_in_its_sphere_in_HSE06": {"p": -0.001, "d": -0.001}, "isotropic_a_MHz": {"HSE06": 2.59, "DD-PBE0": 2.59, "r²SCAN": 3.12, "PBEsol": 3.43}, "axial_b_MHz": {"HSE06": -0.37, "DD-PBE0": -0.36, "r²SCAN": -0.35, "PBEsol": -0.37}, "principal_values_in_HSE06_MHz": [3.09, 2.81, 1.85], "axis_of_b_in_HSE06": "0.51 0.80 0.32"}, {"nucleus": "¹⁷O", "count": 1, "role": "the one with the most spin in HSE06", "place_Å": "0.10 0.66 1.10", "neighbours": "1 Si at 1.81 Å and 2 Zr at 2.33 to 2.66 Å", "spin_on_each_atom": {"HSE06": 0.717, "DD-PBE0": 0.696, "r²SCAN": 0.663, "PBEsol": 0.577}, "spin_in_its_sphere_in_HSE06": {"s": 0.012, "p": 0.604}, "isotropic_a_MHz": {"HSE06": -50.6, "DD-PBE0": -45.3, "r²SCAN": -88.7, "PBEsol": -28.4}, "core's_part_of_a_in_HSE06_MHz": 98.2, "axial_b_MHz": {"HSE06": -114, "DD-PBE0": -111, "r²SCAN": -106, "PBEsol": -90.2}, "principal_values_in_HSE06_MHz": [-278, 63.3, 63.0], "axis_of_b_in_HSE06": "0.50 0.59 0.64", "quadrupole_coupling_eQVzz/h_MHz": {"HSE06": -10.4, "DD-PBE0": -9.94, "r²SCAN": -9.18, "PBEsol": -7.25}, "η_in_HSE06": 0.6}, {"nucleus": "¹⁷O", "count": 1, "place_Å": "1.55 2.21 1.69", "from_the_nearest_atom_with_the_most_spin_Å": 2.21, "neighbours": "1 Si at 1.75 Å and 2 Zr at 2.18 to 2.32 Å", "spin_on_each_atom": {"HSE06": 0.236, "DD-PBE0": 0.247, "r²SCAN": 0.258, "PBEsol": 0.283}, "spin_in_its_sphere_in_HSE06": {"s": 0.007, "p": 0.207}, "isotropic_a_MHz": {"HSE06": -46.5, "DD-PBE0": -43.8, "r²SCAN": -55.5, "PBEsol": -32.6}, "core's_part_of_a_in_HSE06_MHz": 34.5, "axial_b_MHz": {"HSE06": -40.6, "DD-PBE0": -42.1, "r²SCAN": -43.6, "PBEsol": -45.5}, "principal_values_in_HSE06_MHz": [-128, -6.07, -5.65], "axis_of_b_in_HSE06": "0.72 0.69 -0.04", "quadrupole_coupling_eQVzz/h_MHz": {"HSE06": -2.95, "DD-PBE0": -2.91, "r²SCAN": -2.77, "PBEsol": -2.62}, "η_in_HSE06": 0.45}, {"nucleus": "¹⁷O", "count": 1, "place_Å": "-1.04 -0.27 -1.00", "from_the_nearest_atom_with_the_most_spin_Å": 2.56, "neighbours": "1 Si at 1.65 Å and 2 Zr at 2.18 to 2.34 Å", "spin_on_each_atom": {"HSE06": 0.051, "DD-PBE0": 0.055, "r²SCAN": 0.066, "PBEsol": 0.082}, "spin_in_its_sphere_in_HSE06": {"s": 0.002, "p": 0.046}, "isotropic_a_MHz": {"HSE06": -14.9, "DD-PBE0": -14.5, "r²SCAN": -18.3, "PBEsol": -13.1}, "core's_part_of_a_in_HSE06_MHz": 7.48, "axial_b_MHz": {"HSE06": -9.3, "DD-PBE0": -9.74, "r²SCAN": -11.4, "PBEsol": -13.2}, "principal_values_in_HSE06_MHz": [-33.5, -5.74, -5.46], "axis_of_b_in_HSE06": "0.47 0.40 0.79", "quadrupole_coupling_eQVzz/h_MHz": {"HSE06": -4.31, "DD-PBE0": -4.24, "r²SCAN": -4.03, "PBEsol": -3.65}, "η_in_HSE06": 0.36}, {"nucleus": "⁹¹Zr", "count": 1, "place_Å": "0.83 -1.02 2.54", "from_the_nearest_atom_with_the_most_spin_Å": 2.33, "neighbours": "7 O at 2.04 to 2.33 Å", "spin_on_each_atom": {"HSE06": -0.007, "DD-PBE0": -0.006, "r²SCAN": -0.007, "PBEsol": -0.005}, "spin_in_its_sphere_in_HSE06": {"s": -0.002, "d": -0.005}, "isotropic_a_MHz": {"HSE06": 6.98, "DD-PBE0": 6.62, "r²SCAN": 6.5, "PBEsol": 5.38}, "axial_b_MHz": {"HSE06": 0.38, "DD-PBE0": 0.36, "r²SCAN": 0.39, "PBEsol": 0.32}, "principal_values_in_HSE06_MHz": [7.75, 6.87, 6.33], "axis_of_b_in_HSE06": "0.25 -0.47 0.84", "quadrupole_coupling_eQVzz/h_MHz": {"HSE06": -36.6, "DD-PBE0": -36.3, "r²SCAN": -35.4, "PBEsol": -33.8}, "η_in_HSE06": 0.25}, {"nucleus": "⁹¹Zr", "count": 1, "place_Å": "-1.99 1.30 2.61", "from_the_nearest_atom_with_the_most_spin_Å": 2.66, "neighbours": "7 O at 2.05 to 2.66 Å", "spin_on_each_atom": {"HSE06": -0.003, "DD-PBE0": -0.003, "r²SCAN": -0.003, "PBEsol": -0.003}, "spin_in_its_sphere_in_HSE06": {"d": -0.001}, "isotropic_a_MHz": {"HSE06": 2.79, "DD-PBE0": 2.65, "r²SCAN": 2.73, "PBEsol": 2.17}, "axial_b_MHz": {"HSE06": 0.16, "DD-PBE0": 0.16, "r²SCAN": 0.24, "PBEsol": 0.18}, "principal_values_in_HSE06_MHz": [3.11, 2.66, 2.59], "axis_of_b_in_HSE06": "-0.34 0.41 0.85", "quadrupole_coupling_eQVzz/h_MHz": {"HSE06": -58.8, "DD-PBE0": -58.3, "r²SCAN": -56.9, "PBEsol": -55.0}, "η_in_HSE06": 0.24}, {"nucleus": "⁹¹Zr", "count": 1, "place_Å": "0.70 3.96 2.67", "from_the_nearest_atom_with_the_most_spin_Å": 3.7, "neighbours": "7 O at 2.09 to 2.29 Å", "spin_on_each_atom": {"HSE06": 0.0, "DD-PBE0": 0.0, "r²SCAN": 0.0, "PBEsol": 0.001}, "spin_in_its_sphere_in_HSE06": {"s": -0.001, "d": -0.001}, "isotropic_a_MHz": {"HSE06": 2.49, "DD-PBE0": 2.46, "r²SCAN": 2.93, "PBEsol": 2.34}, "axial_b_MHz": {"HSE06": -0.32, "DD-PBE0": -0.33, "r²SCAN": -0.33, "PBEsol": -0.33}, "principal_values_in_HSE06_MHz": [2.93, 2.7, 1.85], "axis_of_b_in_HSE06": "0.93 -0.30 -0.24", "quadrupole_coupling_eQVzz/h_MHz": {"HSE06": 33.0, "DD-PBE0": 33.0, "r²SCAN": 32.6, "PBEsol": 32.5}, "η_in_HSE06": 0.87}], "agreement_between_methods": {"about": "Each is against HSE06. The overlap is 1 − Σ|s − s′|/Σ(|s| + |s′|) over all atoms, and is 1 where their spins are the same. The counts and the mean are over the shells above that have a principal value of 5 MHz or more in HSE06, and the mean is of the changes' sizes, in the principal value whose axis lies nearest to that of HSE06's largest. DD-PBE0 has nearly HSE06's share of exact exchange in this host, so their agreement is little test.", "DD-PBE0": {"overlap_of_the_atoms'_spins": 0.98, "shells_with_the_same_sign_of_a": "5 of 5", "same_strongest_shell": true, "mean_change_in_the_largest_principal_value_percent": 3}, "r²SCAN": {"overlap_of_the_atoms'_spins": 0.95, "shells_with_the_same_sign_of_a": "5 of 5", "same_strongest_shell": true, "mean_change_in_the_largest_principal_value_percent": 11}, "PBEsol": {"overlap_of_the_atoms'_spins": 0.87, "shells_with_the_same_sign_of_a": "5 of 5", "same_strongest_shell": true, "mean_change_in_the_largest_principal_value_percent": 17}}, "host_crystal": {"space_group": "Pc", "primitive_cell_Å": ["0.0000 5.0511 0.0000", "-0.0077 0.0000 5.0781", "5.2654 0.0000 -0.0080"], "supercell_matrix": [[-2, 1, -1], [1, -2, -1], [-1, -2, 1]], "nearest_image_Å": 12.5}, "run_times": ["a rough start in PBEsol or PBEsol+U, an HSE06 relaxation, and the couplings in HSE06 and then in the three other methods, in VASP (144 atoms): 11,919 s on 16 vCPUs (AMD EPYC)."]}